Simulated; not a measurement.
{"material": "amorphous Si₉₁B₉ oxynitride with 90% N", "family": "silicate glasses and oxynitrides", "design": {"base": "Si", "second": "B", "second_percent": 9, "third": null, "third_percent": 0, "fourth": null, "fourth_percent": 0, "nitrogen": 90}, "nominal_atomic_percent": {"B": 3.83, "N": 51.67, "O": 5.74, "Si": 38.75}, "method": "One cell of this glass, which learned potentials quenched from the melt and DFT then relaxed. One cell's values scatter about the glass's. Springs kept the hot anions from pairing. So fast a quench leaves more disorder than a real glass has, and the composition may really crystallise or unmix. VASP then calculated the cells in r²SCAN+rVV10 at one k-point, without spin. A cell counts as relaxed if no force is over 0.15 eV/Å. A learned potential proposes how the ions follow a strain or a field, and directions in which it slides are pinned. That can leave one cell's modulus a fifth too high. The moduli are Voigt's averages, an upper bound. Neighbours are counted within 1.32 times the cation's usual distance to its three nearest anions, and their means are over the cations. The mean bond length averages each kind of bond's median. The formation energy is from the elements' crystals and molecules, whose runs had their own cutoff and k-meshes, with no correction. The electrons' responses are plain r²SCAN's. The spectrum is of independent electrons on a finer mesh, with the empty bands raised by HSE06's shift. Tauc's line is fitted where α is 30,000 to 200,000 per cm, and no gap is given where it ends well below the cells' lowest transitions. The index is at 633 nm, from ε∞ in a finite field, with that spectrum's dispersion.", "check_against_measurements": {"summary": "Against measurements on dense films and bulk glasses of oxides and oxynitrides, this method's mean error, and its root-mean-square error in a change, were: density 1% low and 5% (45 cases); Young's modulus 18% low and 21% (29 cases); index 1% high and 3% (34 cases); dielectric constant κ 3% low and 37% (76 cases); Tauc gap 13% low and 23% (31 cases, and 1 with no value). Over amorphous materials of all sorts, they were 1% high and 2% for 50 bond lengths, and 1% high and 13% for 53 coordination numbers. No formation energy or thermal conductivity was compared.", "properties": {"density": {"bar": "met", "least_change_taken_as_resolved": "12%"}, "Young's modulus": {"bar": "missed, with an error in a change of 21% (23% among films), against a bar of 11% and 64% for predicting no change", "least_change_taken_as_resolved": "26%"}, "refractive index": {"bar": "missed, with an error in a change of 4.1% among films, against a bar of 3.5% and 19% for predicting no change", "least_change_taken_as_resolved": "7%"}, "dielectric constant κ": {"bar": "missed, with an error in a change of 37% (45% among films), against a bar of 15% and 90% for predicting no change", "least_change_taken_as_resolved": "57%"}, "Tauc gap": {"bar": "missed, with an error in a change of 23%, against a bar of 9% and 39% for predicting no change", "least_change_taken_as_resolved": "26%"}, "mean bond length": {"bar": "missed, with an error in a change of 2.7% among films, against a bar of 2% and 22% for predicting no change", "least_change_taken_as_resolved": "4%"}, "mean coordination number": {"bar": "missed, with an error in a change of 13% (15% among films), against a bar of 10% and 69% for predicting no change", "least_change_taken_as_resolved": "17%"}}}, "caution": "Some of these results are doubtful; see the notes after them.", "atoms_in_the_cell": {"B": 4, "N": 52, "O": 6, "Si": 39}, "density_g_per_cm3": 2.884, "youngs_modulus_gpa": 225.001, "mean_coordination": 3.907, "mean_bond_length_angstrom": 1.707, "formation_energy_ev_per_atom": -1.227, "static_dielectric_constant": 7.711, "refractive_index": 1.968, "tauc_gap_ev": 4.216, "bulk_modulus_gpa": 158.453, "shear_modulus_gpa": 89.05, "electronic_dielectric_constant": 3.767, "hse06_gap_between_levels_at_gamma_ev": 4.263, "failures": [], "structure_from_the_learned_potential": {"cubic_cell_side_angstrom": 10.402, "positions_angstrom": {"B": [[7.721, 9.617, 4.701], [7.376, 4.916, 0.809], [5.761, 2.682, 4.762], [6.871, 1.664, 1.783]], "N": [[2.611, 3.656, 7.914], [7.935, 6.564, 8.906], [9.718, 9.185, 9.739], [4.9, 5.354, 8.433], [4.855, 7.984, 5.059], [6.714, 2.326, 0.519], [2.577, 8.251, 3.428], [1.788, 6.075, 6.896], [7.088, 4.637, 6.994], [0.93, 3.702, 5.607], [7.414, 4.585, 2.16], [5.015, 9.814, 7.338], [6.582, 7.089, 6.825], [1.096, 6.025, 4.146], [7.771, 7.927, 0.945], [1.236, 0.786, 0.657], [3.291, 4.323, 5.205], [3.106, 1.426, 6.516], [3.74, 6.452, 0.555], [9.067, 1.337, 10.032], [5.915, 2.014, 6.038], [8.089, 1.851, 2.574], [8.367, 4.319, 10.263], [6.204, 5.741, 0.507], [2.068, 3.285, 2.856], [4.292, 0.684, 9.909], [7.396, 2.257, 8.4], [9.697, 7.342, 3.143], [9.036, 5.581, 5.554], [9.054, 0.111, 7.459], [5.321, 8.23, 9.644], [0.315, 1.63, 3.272], [4.273, 10.398, 4.627], [4.541, 2.46, 4.011], [4.241, 3.524, 0.1], [5.592, 1.084, 2.004], [9.443, 9.909, 1.973], [5.157, 7.791, 2.222], [8.811, 0.157, 4.658], [9.66, 4.168, 3.433], [6.764, 3.606, 4.288], [10.119, 4.528, 7.994], [4.591, 4.794, 2.64], [2.228, 7.632, 8.979], [1.598, 7.06, 1.515], [7.345, 8.808, 3.578], [10.091, 6.534, 10.037], [3.192, 8.916, 0.657], [3.108, 0.843, 2.184], [8.81, 2.635, 6.115], [6.637, 6.238, 4.222], [2.403, 8.979, 6.216]], "O": [[7.011, 9.535, 5.85], [6.933, 10.156, 9.254], [0.14, 8.17, 7.334], [1.286, 10.351, 8.186], [1.795, 5.145, 9.695], [0.633, 0.871, 5.896]], "Si": [[10.253, 9.525, 8.17], [5.941, 7.755, 3.73], [3.568, 3.761, 3.567], [2.915, 0.125, 0.607], [4.695, 0.74, 6.182], [1.088, 7.363, 3.054], [1.408, 4.877, 8.137], [8.563, 8.453, 2.39], [0.63, 3.239, 3.804], [6.454, 5.929, 8.1], [8.103, 0.721, 8.716], [1.734, 7.736, 7.325], [8.126, 3.433, 3.172], [4.426, 0.96, 3.232], [1.895, 0.201, 6.687], [8.022, 2.713, 9.951], [6.088, 7.471, 0.738], [1.633, 1.651, 2.163], [2.65, 3.071, 6.308], [3.913, 4.188, 8.933], [7.199, 2.921, 6.87], [10.011, 0.13, 0.429], [5.344, 9.883, 9.064], [5.066, 1.931, 0.449], [3.427, 8.868, 4.78], [8.802, 7.682, 9.973], [5.832, 8.528, 6.384], [9.266, 0.744, 3.125], [9.671, 4.116, 6.361], [1.891, 5.307, 5.398], [7.326, 5.895, 5.791], [4.657, 5.078, 0.914], [9.406, 0.981, 6.035], [3.677, 7.767, 9.861], [9.769, 5.839, 4.02], [6.183, 4.909, 3.301], [1.354, 6.647, 10.314], [3.314, 7.712, 1.874], [9.156, 5.38, 9.188]]}}, "structure_relaxed_by_dft": {"cubic_cell_side_angstrom": 10.417, "positions_angstrom": {"B": [[7.742, 9.622, 4.713], [7.388, 4.942, 0.804], [5.77, 2.689, 4.766], [6.884, 1.66, 1.797]], "N": [[2.617, 3.66, 7.915], [7.943, 6.567, 8.93], [9.726, 9.204, 9.756], [4.912, 5.336, 8.459], [4.866, 8.002, 5.07], [6.718, 2.343, 0.541], [2.58, 8.257, 3.442], [1.79, 6.081, 6.903], [7.101, 4.636, 7.005], [0.921, 3.714, 5.609], [7.432, 4.608, 2.154], [5.021, 9.826, 7.349], [6.571, 7.079, 6.841], [1.092, 6.035, 4.153], [7.785, 7.943, 0.947], [1.237, 0.794, 0.671], [3.292, 4.327, 5.202], [3.11, 1.426, 6.524], [3.733, 6.471, 0.56], [9.072, 1.343, 10.058], [5.929, 2.015, 6.039], [8.111, 1.857, 2.577], [8.372, 4.332, 10.269], [6.21, 5.762, 0.509], [2.075, 3.283, 2.862], [4.306, 0.682, 9.926], [7.41, 2.261, 8.419], [9.714, 7.358, 3.143], [9.041, 5.581, 5.554], [9.069, 0.114, 7.475], [5.329, 8.241, 9.65], [0.314, 1.639, 3.28], [4.271, 10.414, 4.631], [4.545, 2.462, 4.019], [4.251, 3.524, 0.107], [5.613, 1.05, 2.013], [9.461, 9.926, 1.978], [5.164, 7.81, 2.227], [8.834, 0.146, 4.672], [9.68, 4.18, 3.424], [6.766, 3.608, 4.273], [10.14, 4.534, 8.004], [4.599, 4.809, 2.639], [2.24, 7.645, 8.986], [1.599, 7.078, 1.515], [7.358, 8.824, 3.583], [10.113, 6.555, 10.037], [3.2, 8.938, 0.658], [3.117, 0.85, 2.186], [8.82, 2.632, 6.126], [6.646, 6.252, 4.23], [2.407, 8.993, 6.228]], "O": [[7.03, 9.533, 5.866], [6.943, 10.171, 9.269], [0.14, 8.179, 7.347], [1.283, 10.368, 8.202], [1.794, 5.156, 9.708], [0.64, 0.888, 5.914]], "Si": [[10.264, 9.536, 8.184], [5.949, 7.773, 3.736], [3.581, 3.769, 3.567], [2.924, 0.134, 0.606], [4.701, 0.739, 6.186], [1.092, 7.365, 3.056], [1.415, 4.882, 8.15], [8.575, 8.474, 2.395], [0.632, 3.252, 3.81], [6.463, 5.923, 8.119], [8.117, 0.722, 8.732], [1.738, 7.745, 7.334], [8.144, 3.448, 3.161], [4.437, 0.96, 3.235], [1.899, 0.203, 6.702], [8.026, 2.72, 9.978], [6.098, 7.49, 0.737], [1.638, 1.655, 2.176], [2.654, 3.072, 6.309], [3.926, 4.156, 8.939], [7.212, 2.917, 6.883], [10.022, 0.138, 0.432], [5.354, 9.896, 9.074], [5.076, 1.93, 0.461], [3.435, 8.881, 4.794], [8.815, 7.691, 9.986], [5.843, 8.537, 6.403], [9.282, 0.745, 3.136], [9.674, 4.12, 6.376], [1.889, 5.311, 5.406], [7.332, 5.899, 5.795], [4.661, 5.096, 0.91], [9.423, 0.982, 6.05], [3.683, 7.784, 9.878], [9.775, 5.848, 4.024], [6.195, 4.927, 3.294], [1.364, 6.662, 10.322], [3.321, 7.734, 1.882], [9.178, 5.388, 9.201]]}}, "notes_on_the_results": {"known_limit": "Over the 6 cells of amorphous Si₉₁B₉ oxynitride with 90% N, 3 of the 23 B atoms have only two neighbours. The learned potential's fast quench often leaves such atoms, so boron's coordination here, and the properties that depend on it, needn't be a real glass's. "}, "run_times": ["melt and quench on the learned potential PET-MAD-S 1.6 (with VASP's single points, to correct its pressure), 6 runs (99 to 103 atoms): 5,201 to 8,106 s each on 4 vCPUs (AMD EPYC).", "r²SCAN+rVV10 relaxation in VASP, 6 runs (99 to 103 atoms): 174 to 638 s each on 16 vCPUs (AMD EPYC, Intel Xeon).", "r²SCAN response to a field in VASP, 3 runs (101 atoms): 508 to 1,244 s each on 16 vCPUs (AMD EPYC).", "r²SCAN+rVV10 force constants in VASP, 3 runs (101 atoms): 414 to 963 s each on 16 vCPUs (AMD EPYC).", "r²SCAN+rVV10 elastic constants in VASP, 6 runs (99 to 103 atoms): 478 to 1,471 s each on 16 vCPUs (AMD EPYC).", "HSE06 levels in VASP, 4 runs (101 to 103 atoms): 94 to 512 s each on 16 vCPUs (AMD EPYC, Intel Xeon).", "r²SCAN optical spectrum in VASP, 4 runs (101 to 103 atoms): 313 to 686 s each on 16 vCPUs (AMD EPYC, Intel Xeon).", "r²SCAN response to a field in VASP, with no result: 245 s on 16 vCPUs (AMD EPYC)."]}